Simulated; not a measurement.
{"material": "amorphous Si₀.₉Al₀.₁O₁.₉₅ on monolayer WS₂", "family": "amorphous insulators on monolayer channels", "design": {"channel": "WS2", "host": "Si", "guest": "Al", "share": 0.1, "nitrogen": 0}, "what": "one periodic stack of amorphous Si₀.₉Al₀.₁O₁.₉₅ and monolayer WS₂, with two interfaces", "formula": "Al4W12H8O88S24Si39", "method": "A stack is periodic, with one perfect trigonal prismatic sheet of 12 formula units between the two faces of a film of the insulator. The film was melted and quenched alone by the learned potential PET-MAD, with every mass set to 25 u, and four hydrogens on each face, which extra anions balance (two H₂O in an oxide). Restraints kept it within 21 Å, the anions apart, and each hydrogen on an anion near its face. That potential, with D3's dispersion, laid the sheet on the film and set the stack's height. Then r²SCAN+rVV10 relaxed its atoms for up to about eight steps at Γ, and r²SCAN at one other k-point lined up the sheet and the film's middle by the potentials at their atoms. The insulator's edges are medians over 6 cells of the glass alone, which PET-MAD quenched and r²SCAN relaxed. They are from PBE0 with 1/ε∞ of exact exchange, in one snapshot of PET-MAD's zero-point and 300 K vibrations. The sheet is cut from the 2H crystal, as r²SCAN+rVV10 relaxes that. Its edges are the free sheet's in HSE06, each moved as spin–orbit coupling moves r²SCAN's. The code is our DFT code, but for the crystal, the spin–orbit shifts and the glass's ε∞, which are VASP's.", "check_against_measurements": {"summary": "This method failed its check, against 20 barriers for holes by photoemission on MoS₂ and WS₂ of one or more layers. A change of insulator was 1.31 eV off (root mean square), where 0.5 was allowed and predicting no change gives 1.28. The values were 1.0 eV off, and the worst, one each of TiO₂ and ZnO, 2.5 eV. Three changes of channel on silica were 0.95 eV off, against 0.57. Six conduction edges by internal photoemission were from 0.4 eV too low to 1.4 eV too high. These figures are from before hydrogen was tethered to the anions in the melt. The channel's gap, which the barrier for electrons subtracts, is unchecked, as are the density, the permittivity and the bonds.", "properties": {}}, "caveats": ["The barriers rest on the dipoles of the film's faces, which the potential and the assumed amount of hydrogen set, and the standard errors leave that out. The potential feels no long-range field, and nothing keeps a film unpolarised. So a stack's barriers are for the film's middle, between faces whose own can differ by 2 eV. An insulator that is grown on a sheet may meet it quite differently, and its screening of the sheet's gap isn't included.", "A stack has a gap if r²SCAN gives it over 0.3 eV at its one k-point. The others are averaged in, and the mean is unsound if they are the majority.", "By our own rule, a cell is partly crystallised if its cations' strongest Bragg peak is over half a perfect crystal's. Glassy ones have 0.15 to 0.4 of it, and some lie between.", "The hybrid's gaps of these glasses can miss those of real films by about 2 eV either way. Silica's is 9.9 eV against a measured 8.9 (Afanas'ev and Stesmans, 2000).", "The quick quench leaves defects in some films, such as molecules of water, or silicon with under four anions."], "against_photoemission": "This very pair wasn't compared. In the check's SiO₂ on monolayer WS₂, the barrier for holes is 0.97 eV above one group's measured value. In the check's SiO₂ on multilayer WS₂, the insulator's conduction edge over the channel's valence edge is 0.59 eV above one group's measured value, and the barrier for holes is 0.85 eV above one group's measured value. This design may miss by another amount.", "this_stack": {"electron_barrier_ev": 2.666, "hole_barrier_ev": 4.565, "r2scan_gap_at_one_k_point_ev": 2.488}, "mean_of_all_stacks": {"electron_barrier_ev": 2.832, "hole_barrier_ev": 4.398, "percent_with_a_gap": 87.5}, "partly_crystallised": false, "strongest_bragg_peak_of_the_cations": 0.23, "closest_pair_across_without_hydrogen": {"atoms": "S–O", "angstrom": 2.96}, "hydrogens_on_no_anion": 0, "oxygens_with_two_or_more_hydrogens": 1, "silicons_with_under_four_anions": 0, "quench_ps": 13.8, "structure_from_learned_potential": {"lattice_angstrom": [[10.97, 0.0, 0.0], [-5.485, 9.5, 0.0], [0.0, 0.0, 28.641]], "sites_fractional": [["W", 0.1761, 0.6585, 0.054], ["S", 0.8419, 0.3248, 0.9997], ["S", 0.842, 0.3253, 0.1087], ["W", 0.3419, 0.9918, 0.0544], ["S", 0.008, 0.6572, 0.9996], ["S", 0.0096, 0.6584, 0.1076], ["W", 0.1745, 0.1573, 0.0544], ["S", 0.8417, 0.8244, 0.9992], ["S", 0.8406, 0.8236, 0.1077], ["W", 0.3417, 0.491, 0.0544], ["S", 0.0089, 0.1585, 0.9996], ["S", 0.0075, 0.1574, 0.1086], ["W", 0.5086, 0.8252, 0.0544], ["S", 0.1762, 0.4918, 0.0002], ["S", 0.1749, 0.4918, 0.1086], ["W", 0.5083, 0.3246, 0.0542], ["S", 0.1755, 0.9917, 0.9996], ["S", 0.1738, 0.9906, 0.1087], ["W", 0.675, 0.6572, 0.0538], ["S", 0.3405, 0.3238, 0.0002], ["S", 0.3416, 0.3247, 0.1088], ["W", 0.8416, 0.9912, 0.0539], ["S", 0.5078, 0.6577, 0.9999], ["S", 0.5092, 0.6584, 0.1086], ["W", 0.6748, 0.1582, 0.0543], ["S", 0.3427, 0.8257, 0.0001], ["S", 0.3417, 0.8248, 0.1089], ["W", 0.841, 0.4906, 0.0541], ["S", 0.5083, 0.1585, 0.9997], ["S", 0.5085, 0.1589, 0.1089], ["W", 0.0085, 0.8248, 0.0538], ["S", 0.6748, 0.4905, 0.9995], ["S", 0.675, 0.4918, 0.1085], ["W", 0.0081, 0.3246, 0.0541], ["S", 0.6748, 0.9913, 0.9996], ["S", 0.6758, 0.9915, 0.1086], ["O", 0.0867, 0.1608, 0.4135], ["Si", 0.9171, 0.2599, 0.6093], ["O", 0.7057, 0.5321, 0.4523], ["O", 0.9751, 0.684, 0.737], ["O", 0.5837, 0.8078, 0.2977], ["Si", 0.5338, 0.1437, 0.7484], ["Si", 0.7522, 0.2917, 0.3843], ["O", 0.6547, 0.6353, 0.6181], ["O", 0.6567, 0.2469, 0.2603], ["Si", 0.5604, 0.1042, 0.3153], ["O", 0.6557, 0.3409, 0.5111], ["Si", 0.0773, 0.8637, 0.6167], ["O", 0.6761, 0.8414, 0.4741], ["O", 0.434, 0.4279, 0.8149], ["O", 0.965, 0.3433, 0.4943], ["O", 0.7633, 0.9746, 0.3915], ["O", 0.3879, 0.9686, 0.8811], ["Si", 0.8517, 0.1896, 0.513], ["Si", 0.3244, 0.7998, 0.876], ["Si", 0.9798, 0.5594, 0.6148], ["Si", 0.47, 0.3423, 0.7024], ["O", 0.5442, 0.3778, 0.651], ["O", 0.4019, 0.2167, 0.8682], ["O", 0.4731, 0.4781, 0.726], ["O", 0.6777, 0.1478, 0.7344], ["O", 0.1706, 0.4775, 0.8217], ["Si", 0.2904, 0.0252, 0.465], ["O", 0.3183, 0.0901, 0.4135], ["Si", 0.9375, 0.1187, 0.7924], ["O", 0.9541, 0.9182, 0.2036], ["O", 0.405, 0.0305, 0.7159], ["O", 0.498, 0.9629, 0.3513], ["O", 0.7954, 0.8822, 0.5746], ["O", 0.9726, 0.5409, 0.4295], ["O", 0.2731, 0.704, 0.4032], ["Si", 0.0972, 0.9694, 0.7883], ["O", 0.065, 0.7209, 0.5931], ["Si", 0.2734, 0.7375, 0.458], ["O", 0.7048, 0.1312, 0.4854], ["O", 0.4444, 0.0964, 0.4909], ["Si", 0.5817, 0.5509, 0.4295], ["O", 0.6566, 0.6717, 0.793], ["O", 0.4769, 0.4598, 0.9063], ["O", 0.7962, 0.4442, 0.3621], ["O", 0.7985, 0.9618, 0.7994], ["Si", 0.5247, 0.7214, 0.4926], ["Si", 0.0992, 0.3508, 0.8591], ["O", 0.1676, 0.6001, 0.4889], ["O", 0.9865, 0.7918, 0.2769], ["Si", 0.8003, 0.8195, 0.7843], ["O", 0.9511, 0.8057, 0.6547], ["O", 0.4221, 0.7814, 0.4818], ["O", 0.9406, 0.0928, 0.5149], ["Si", 0.0023, 0.5026, 0.481], ["O", 0.2197, 0.9881, 0.8231], ["Al", 0.4152, 0.2272, 0.3779], ["Si", 0.8855, 0.7685, 0.232], ["O", 0.8527, 0.2401, 0.6613], ["O", 0.1765, 0.054, 0.4903], ["Al", 0.3947, 0.4463, 0.3449], ["Si", 0.6902, 0.5222, 0.641], ["O", 0.2818, 0.2538, 0.3449], ["Si", 0.3786, 0.0746, 0.8432], ["O", 0.5385, 0.5511, 0.31], ["O", 0.7224, 0.7127, 0.246], ["Si", 0.749, 0.512, 0.5047], ["O", 0.0761, 0.9864, 0.3437], ["Al", 0.0369, 0.0488, 0.4612], ["O", 0.7494, 0.5786, 0.6927], ["O", 0.6549, 0.6968, 0.4009], ["O", 0.1668, 0.6094, 0.7466], ["Si", 0.9554, 0.569, 0.3754], ["O", 0.4067, 0.633, 0.7753], ["Si", 0.2592, 0.6178, 0.7911], ["Si", 0.6052, 0.2019, 0.4782], ["O", 0.5547, 0.298, 0.7387], ["O", 0.4314, 0.7509, 0.8968], ["O", 0.3146, 0.2044, 0.6947], ["O", 0.282, 0.5041, 0.3568], ["Si", 0.6561, 0.7106, 0.2976], ["O", 0.2205, 0.9594, 0.6467], ["O", 0.9594, 0.2189, 0.8367], ["O", 0.0478, 0.4011, 0.9043], ["Si", 0.8387, 0.247, 0.7177], ["O", 0.909, 0.5471, 0.5134], ["O", 0.8001, 0.7952, 0.3288], ["Si", 0.6827, 0.7142, 0.5686], ["Si", 0.111, 0.1451, 0.3585], ["O", 0.5403, 0.703, 0.5482], ["O", 0.0031, 0.4297, 0.5968], ["O", 0.0003, 0.1749, 0.331], ["O", 0.9729, 0.7209, 0.3666], ["O", 0.4821, 0.569, 0.4681], ["O", 0.8331, 0.8284, 0.7288], ["Al", 0.8582, 0.1377, 0.3668], ["Si", 0.2686, 0.0378, 0.6969], ["O", 0.8985, 0.4084, 0.7344], ["O", 0.9283, 0.1872, 0.7437], ["O", 0.8048, 0.1907, 0.5668], ["O", 0.9902, 0.1592, 0.6045], ["O", 0.6211, 0.2455, 0.4215], ["O", 0.0784, 0.1064, 0.7897], ["O", 0.9469, 0.8377, 0.8071], ["Si", 0.3805, 0.3527, 0.8652], ["Si", 0.8842, 0.7301, 0.7037], ["Si", 0.2357, 0.6197, 0.354], ["Si", 0.7557, 0.8541, 0.4244], ["O", 0.0686, 0.5514, 0.3445], ["Si", 0.9474, 0.0233, 0.5702], ["Si", 0.4712, 0.8582, 0.3072], ["O", 0.5079, 0.9907, 0.2703], ["O", 0.0571, 0.9668, 0.5799], ["O", 0.9089, 0.8865, 0.441], ["O", 0.0421, 0.5828, 0.6671], ["Si", 0.0191, 0.5684, 0.7225], ["O", 0.7301, 0.6233, 0.5361], ["O", 0.8097, 0.5023, 0.6136], ["O", 0.2155, 0.3053, 0.8725], ["O", 0.1419, 0.9595, 0.7348], ["Si", 0.961, 0.8269, 0.3303], ["O", 0.3148, 0.7246, 0.31], ["O", 0.485, 0.4164, 0.3946], ["O", 0.2947, 0.7558, 0.8216], ["O", 0.4947, 0.1067, 0.8031], ["O", 0.8791, 0.6455, 0.1987], ["O", 0.725, 0.1835, 0.3384], ["O", 0.2321, 0.8573, 0.4644], ["O", 0.5011, 0.2046, 0.3314], ["O", 0.8754, 0.271, 0.405], ["O", 0.1752, 0.7101, 0.9046], ["Si", 0.4963, 0.553, 0.7769], ["H", 0.5974, 0.2051, 0.2332], ["H", 0.9895, 0.0004, 0.223], ["H", 0.6551, 0.3321, 0.2677], ["H", 0.967, 0.6485, 0.1933], ["H", 0.472, 0.5447, 0.9095], ["H", 0.4991, 0.8123, 0.9195], ["H", 0.0886, 0.5019, 0.9081], ["H", 0.1029, 0.732, 0.897]]}, "structure_after_r2scan": {"lattice_angstrom": [[10.97, 0.0, 0.0], [-5.485, 9.5, 0.0], [0.0, 0.0, 28.641]], "sites_fractional": [["W", 0.1808, 0.6228, 0.0553], ["S", 0.8461, 0.2891, 0.0003], ["S", 0.8467, 0.2895, 0.11], ["W", 0.3465, 0.9566, 0.0556], ["S", 0.0128, 0.6217, 0.0007], ["S", 0.0137, 0.6226, 0.1093], ["W", 0.1794, 0.1225, 0.0552], ["S", 0.8465, 0.7893, 0.9998], ["S", 0.845, 0.7886, 0.1089], ["W", 0.3466, 0.4559, 0.0555], ["S", 0.0136, 0.1234, 0.0001], ["S", 0.0126, 0.1228, 0.1097], ["W", 0.5137, 0.79, 0.0559], ["S", 0.1815, 0.4567, 0.0006], ["S", 0.1799, 0.4558, 0.1102], ["W", 0.5131, 0.2894, 0.0551], ["S", 0.1803, 0.9564, 0.0003], ["S", 0.1788, 0.9556, 0.1101], ["W", 0.6797, 0.6221, 0.0547], ["S", 0.3458, 0.2888, 0.0006], ["S", 0.3463, 0.2889, 0.1101], ["W", 0.8465, 0.9561, 0.0548], ["S", 0.5126, 0.6236, 0.0008], ["S", 0.5141, 0.6225, 0.1101], ["W", 0.6799, 0.1229, 0.0553], ["S", 0.3477, 0.7907, 0.0013], ["S", 0.3466, 0.7897, 0.1105], ["W", 0.8454, 0.4552, 0.0552], ["S", 0.5129, 0.1225, 0.0005], ["S", 0.5135, 0.1234, 0.1103], ["W", 0.0129, 0.7896, 0.0549], ["S", 0.6794, 0.4551, 1.0], ["S", 0.6794, 0.456, 0.1099], ["W", 0.0134, 0.2899, 0.055], ["S", 0.679, 0.9561, 0.0004], ["S", 0.6812, 0.9568, 0.1102], ["O", 0.0846, 0.1718, 0.4137], ["Si", 0.9166, 0.2703, 0.6089], ["O", 0.7038, 0.5435, 0.452], ["O", 0.9749, 0.695, 0.7362], ["O", 0.5842, 0.82, 0.298], ["Si", 0.532, 0.1506, 0.7474], ["Si", 0.749, 0.3021, 0.384], ["O", 0.6531, 0.6437, 0.6182], ["O", 0.6506, 0.2536, 0.2606], ["Si", 0.5581, 0.1152, 0.3148], ["O", 0.6535, 0.352, 0.5109], ["Si", 0.0754, 0.8727, 0.6157], ["O", 0.6742, 0.8508, 0.4747], ["O", 0.4328, 0.4387, 0.8141], ["O", 0.9616, 0.3523, 0.4943], ["O", 0.7607, 0.9862, 0.3924], ["O", 0.3859, 0.9764, 0.8802], ["Si", 0.8482, 0.1987, 0.5131], ["Si", 0.3284, 0.8087, 0.8757], ["Si", 0.9792, 0.5691, 0.6143], ["Si", 0.4689, 0.3507, 0.702], ["O", 0.5445, 0.3858, 0.6508], ["O", 0.4002, 0.2237, 0.8651], ["O", 0.4732, 0.4875, 0.7251], ["O", 0.6765, 0.1569, 0.7328], ["O", 0.1717, 0.4847, 0.8201], ["Si", 0.2882, 0.0353, 0.4651], ["O", 0.3158, 0.1002, 0.4136], ["Si", 0.9382, 0.1294, 0.7922], ["O", 0.953, 0.916, 0.2016], ["O", 0.4029, 0.0391, 0.7146], ["O", 0.498, 0.9747, 0.3518], ["O", 0.7928, 0.8921, 0.5749], ["O", 0.9698, 0.5502, 0.4296], ["O", 0.2714, 0.7137, 0.4039], ["Si", 0.0961, 0.9782, 0.787], ["O", 0.0638, 0.7302, 0.5922], ["Si", 0.2712, 0.7472, 0.4587], ["O", 0.7011, 0.1406, 0.4856], ["O", 0.442, 0.1079, 0.4911], ["Si", 0.5787, 0.5614, 0.4297], ["O", 0.6557, 0.682, 0.7916], ["O", 0.4799, 0.4625, 0.9055], ["O", 0.794, 0.4551, 0.362], ["O", 0.7986, 0.9726, 0.7984], ["Si", 0.5226, 0.731, 0.4933], ["Si", 0.1006, 0.3613, 0.8587], ["O", 0.1648, 0.6095, 0.4893], ["O", 0.985, 0.8011, 0.2778], ["Si", 0.7992, 0.8298, 0.783], ["O", 0.9488, 0.8142, 0.6535], ["O", 0.4196, 0.7907, 0.4826], ["O", 0.9366, 0.1017, 0.5148], ["Si", 0.9998, 0.5119, 0.4809], ["O", 0.2194, 0.9946, 0.8207], ["Al", 0.4119, 0.2375, 0.3781], ["Si", 0.884, 0.7713, 0.2323], ["O", 0.854, 0.251, 0.661], ["O", 0.1736, 0.0633, 0.4903], ["Al", 0.3914, 0.4563, 0.3451], ["Si", 0.6895, 0.531, 0.641], ["O", 0.2785, 0.2639, 0.3452], ["Si", 0.3774, 0.0805, 0.8417], ["O", 0.5354, 0.5622, 0.3107], ["O", 0.722, 0.7203, 0.2469], ["Si", 0.7474, 0.5231, 0.5044], ["O", 0.0735, 0.9968, 0.3443], ["Al", 0.0347, 0.0579, 0.4607], ["O", 0.7492, 0.5879, 0.6925], ["O", 0.65, 0.7075, 0.4012], ["O", 0.1653, 0.6196, 0.7462], ["Si", 0.9531, 0.5796, 0.3755], ["O", 0.406, 0.643, 0.7733], ["Si", 0.2588, 0.6266, 0.7903], ["Si", 0.6028, 0.2126, 0.4781], ["O", 0.5514, 0.3049, 0.7386], ["O", 0.4412, 0.7637, 0.8935], ["O", 0.3131, 0.2138, 0.6937], ["O", 0.2783, 0.5129, 0.3577], ["Si", 0.655, 0.721, 0.2978], ["O", 0.2185, 0.9692, 0.6455], ["O", 0.9601, 0.2287, 0.8366], ["O", 0.0488, 0.4135, 0.903], ["Si", 0.8385, 0.2575, 0.7174], ["O", 0.907, 0.557, 0.5133], ["O", 0.7977, 0.8048, 0.3298], ["Si", 0.681, 0.7237, 0.569], ["Si", 0.1076, 0.1552, 0.3587], ["O", 0.538, 0.7118, 0.5488], ["O", 0.0025, 0.4396, 0.596], ["O", 0.9968, 0.1849, 0.3313], ["O", 0.9717, 0.7322, 0.3675], ["O", 0.4794, 0.5787, 0.4685], ["O", 0.832, 0.8389, 0.7274], ["Al", 0.8543, 0.1481, 0.3667], ["Si", 0.2669, 0.0471, 0.6958], ["O", 0.8965, 0.4187, 0.7338], ["O", 0.9287, 0.1989, 0.7436], ["O", 0.8022, 0.2007, 0.5669], ["O", 0.989, 0.1692, 0.6037], ["O", 0.6187, 0.2567, 0.4215], ["O", 0.0785, 0.1159, 0.7889], ["O", 0.9455, 0.8471, 0.8055], ["Si", 0.3806, 0.3607, 0.8641], ["Si", 0.8835, 0.7404, 0.7029], ["Si", 0.2335, 0.6297, 0.3547], ["Si", 0.7526, 0.8644, 0.4246], ["O", 0.0666, 0.5622, 0.3448], ["Si", 0.9451, 0.0327, 0.5697], ["Si", 0.4706, 0.8689, 0.308], ["O", 0.5035, 0.9988, 0.2708], ["O", 0.054, 0.9752, 0.5788], ["O", 0.9059, 0.8957, 0.4409], ["O", 0.0414, 0.5926, 0.6665], ["Si", 0.0182, 0.5787, 0.7219], ["O", 0.7296, 0.6348, 0.536], ["O", 0.8088, 0.5115, 0.6132], ["O", 0.2165, 0.3154, 0.872], ["O", 0.139, 0.9693, 0.7331], ["Si", 0.9587, 0.8369, 0.3307], ["O", 0.3143, 0.735, 0.3111], ["O", 0.4814, 0.4262, 0.3951], ["O", 0.2941, 0.763, 0.8216], ["O", 0.494, 0.1107, 0.8018], ["O", 0.8732, 0.6421, 0.2017], ["O", 0.7226, 0.1939, 0.3381], ["O", 0.2307, 0.8676, 0.4648], ["O", 0.4983, 0.2146, 0.332], ["O", 0.8719, 0.2814, 0.4049], ["O", 0.1838, 0.7171, 0.9061], ["Si", 0.4952, 0.5629, 0.7759], ["H", 0.606, 0.2094, 0.2314], ["H", 0.0025, 0.0031, 0.2185], ["H", 0.648, 0.3399, 0.264], ["H", 0.9587, 0.6495, 0.1898], ["H", 0.4794, 0.549, 0.9107], ["H", 0.497, 0.8112, 0.9206], ["H", 0.0952, 0.5143, 0.9085], ["H", 0.1108, 0.7408, 0.903]]}, "definitions": "The barrier for holes is the channel's valence edge less the insulator's, and that for electrons is the insulator's conduction edge less the channel's. By our own rule, the glass's valence edge passes over one filled level for every 20 anions, which in oxides usually puts it 0.2 to 0.7 eV under the highest, and with nitrogen can put it further. Its conduction edge passes over up to as many empty levels that are spread over fewer than ten atoms.", "run_times": ["r²SCAN and HSE06 on the channel in our DFT code, 2 runs (3 to 12 atoms): 22 to 28 s each on 16 vCPUs (AMD EPYC, Intel Xeon).", "melt, quench and vibrations of the glass with PET-MAD, 6 runs (118 atoms): 2,426 to 2,746 s each on 4 vCPUs (AMD EPYC).", "r²SCAN relaxation of the glass in our DFT code, 6 runs (118 atoms): 82 to 181 s each on 16 vCPUs (AMD EPYC, Intel Xeon).", "levels of the glass in our DFT code, once with HSE06 and twice with dielectric-dependent PBE0, 6 runs (118 atoms): 219 to 574 s each on 16 vCPUs (AMD EPYC, Intel Xeon).", "melt and quench of the film with PET-MAD, 16 runs (139 atoms): 1,039 to 2,662 s each on 4 vCPUs (AMD EPYC, Intel Xeon).", "relaxation of the sheet on the film with PET-MAD and D3, 16 runs (175 atoms): 372 to 1,192 s each on 4 vCPUs (AMD EPYC).", "r²SCAN+rVV10 relaxation of the stack in our DFT code, 16 runs (175 atoms): 63 to 124 s each on 16 vCPUs (AMD EPYC, Intel Xeon)."]}